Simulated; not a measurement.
{"formula": "Hf3Co8Pd", "space_group": "R3m", "property": "magnetic ground state among collinear orders", "method": {"name": "r²SCAN", "program": "dft", "known_error": "On metals of V to Ni other than oxides and halides in our tests, it told rightly whether a magnet has a net moment or is an antiferromagnet in 82 of 96, made strong magnets' net moments 14% too large on average, and gave moments to 13 of 22 that have no magnetic order. Its competing phases and elements may have used any of our builds. Put on one zero, their energies agreed within 0.13 meV per atom in nine of ten, but about one magnetic run in fifty ended in another state."}, "notes": ["The moments are spins alone, and a site's is that within a sphere whose radius is about 0.4 of its atom's shortest bond.", "A label such as Hf1 counts that element's sites, in the structure's order.", "The values with spin–orbit coupling rest on a further run, with no atom moved and the spins started along c. All the others leave it out.", "Moments that are too large can reverse the polarisation's sign, as they do in iron.", "r²SCAN puts the magnetic metals Cr, Fe and Co too low in energy beside many of their compounds, so one that has been made can seem unstable, most of all where that element is among its competing phases.", "In our tests r²SCAN made most magnetic metals' net moments too large, a few by over half. A weak moment can be several times too large, and even a large one may not be real."], "caution": "Some of these results are doubtful; see the notes after them.", "structure": {"cell": {"a": 4.848, "c": 23.576}, "sites": [["Hf", "3a", 0, 0, 0], ["Hf", "3a", 0, 0, 0.1297], ["Hf", "3a", 0, 0, 0.5142], ["Co", "3a", 0, 0, 0.32], ["Co", "3a", 0, 0, 0.8184], ["Co", "9b", 0.1664, 0.8336, 0.402], ["Co", "9b", 0.17, 0.83, 0.9015], ["Pd", "3a", 0, 0, 0.6339]], "relaxed_in": "r²SCAN", "starting_structure": "a calculated one, made by putting other elements into a structure from the Materials Project or the Crystallography Open Database and relaxing it with the learned potential PET-OMat"}, "values": {"magnetic_order": "ferromagnetic", "kind_of_order_is_decided_in_this_method": true, "net_moment_μB_per_formula_unit": 10.39, "magnetisation_T": 0.76, "site_moments_μB": {"Hf1": -0.26, "Hf2": -0.29, "Hf3": -0.31, "Co1": 1.78, "Co2": 1.61, "Co3": 1.56, "Co4": 1.56, "Pd": 0.1}, "spin_polarisation_at_fermi_level_percent": -48, "with_spin_orbit": {"sizes_of_spin_moments_μB": {"Hf": 0.29, "Co": {"from": 1.55, "to": 1.78}}, "net_spin_moment_μB_per_formula_unit": 10.37}, "without_it_on_the_same_k_points": {"sizes_of_spin_moments_μB": {"Hf": 0.29, "Co": {"from": 1.55, "to": 1.78}}, "net_spin_moment_μB_per_formula_unit": 10.37}, "list_of_orders": [{"order": "parallel spins", "energy_meV_per_magnetic_atom": 0}, {"order": "spins opposed in none of the Co1–Co3 pairs at 2.39 Å, none of the Co2–Co3 pairs at 2.41 Å, none of the Co2–Co4 pairs at 2.42 Å and all of the Co1–Co4 pairs at 2.43 Å", "energy_meV_per_magnetic_atom": 31}, {"order": "spins opposed in none of the Co1–Co3 pairs at 2.39 Å, all of the Co2–Co3 pairs at 2.41 Å, none of the Co2–Co4 pairs at 2.42 Å and none of the Co1–Co4 pairs at 2.43 Å", "energy_meV_per_magnetic_atom": 37}]}, "ground_state": {"method": "r²SCAN", "program": "dft", "energy_above_hull_meV_per_atom": 36}, "notes_on_the_results": {"notes": ["By their coarse meshes of k-points, the list's energies can be several meV off.", "The polarisation is averaged over about 0.1 eV, and is negative since it favours the minority spin.", "The opposed moments on Hf are too small to count in the order's name, and over 0.5 μB they would make it ferrimagnetic.", "This is the lowest state found from 21 collinear starts. The list's distances and energies, per Co, are from rougher runs with fewer k-points, on the structure relaxed from parallel spins. With the two compared states relaxed and with the full k-points, the best other state of short period (spins opposed in none of the Co1–Co3 pairs at 2.39 Å, none of Co2–Co3 at 2.41 Å, all of Co2–Co4 at 2.42 Å and all of Co1–Co4 at 2.43 Å) lies 63 meV per Co higher. An order that turns over less often, as with two layers up and two down, or unevenly, as with one spin in four, lies closer to parallel spins, at +27 meV per Co with the full k-points, but isn't counted as the best other state. At least one more order whose period is longer than the shortest in its direction lies closer too, and isn't counted either. The list leaves out further states, from +39 up."]}}